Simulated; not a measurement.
{"subject": "Diffusion of one Ag adatom on Ni(111) under 1.5% of biaxial compression", "series": ["Adatoms on Ni(111) under 1.5% of biaxial compression, in which the adatom changes", "Ag adatoms on Ni(111), under strain, in which the biaxial strain changes"], "substrate": "The cell has Ni₆₄ and one adatom, in 9.90 × 9.90 Å at 60°, and is 22.0 Å high. It was cut from the fcc crystal (a = 3.554 Å in RPBE), with close-packed rows along x, and its lowest 32 atoms are held. In RPBE the slab's moments of over 0.3 μB are all parallel. The clean slab was relaxed in each semilocal method, also from one random shake, which found nothing lower by over 0.02 eV. No other reconstruction was tried, whatever the real face does.", "method": {"RPBE": "Plane-wave PAW in the DFT code, with a cutoff of 420 eV (the middle of a smooth one), 3 × 3 k-points centred on Γ, Gaussian smearing of 0.15 eV extrapolated to zero, and a dipole correction. Spin is collinear, with a free moment. Each site and saddle is converged to 0.03 eV/Å on DFT's own forces, and each saddle's DFT curvature along its path is negative or nearly zero, unless a doubt says otherwise. Forces had an SCF tolerance of 1e-6 eV an atom, which is looser than the default. Each energy had the default, and the program's search for lower electronic states. In a magnetic slab that search keeps the order of the slab's moments.", "r²SCAN+rVV10": "Converged in the same way at its own lattice constant (-2.5%), with a cutoff of 510 eV. Its points began at RPBE's, and it had no search of its own for other sites or paths.", "search": "The learned potential PET-OMat-S v1.0.0, corrected to this case's 10 RPBE points, proposed the structures. From 6 unlike places it found 2 sites and traced 1 path between sites, and 4 exchanges with one surface atom, of which DFT followed the lowest if it came within about 0.6 eV of the hops. Every energy here is DFT's, but which sites a saddle joins, and the stability of each point in other directions, rest on that corrected potential. An exchange that DFT didn't follow can still end far below the adatom's lowest site.", "left_out": "The energies have no zero-point or thermal part, and no spin–orbit coupling. The cell is neutral, and the surface has no defects but those named."}, "known_errors": ["No measurement on a strained, capped, alloyed or partly covered metal was compared. Against 87 measured barriers on flat faces, mostly of metals, r²SCAN+rVV10's median error is 26% (0.08 eV), more often too high than too low, which misses our mark of 20%. Between cases that share an adatom or a substrate and differ by over 0.1 eV, it has the right order in 169 of 186 pairs, with a mean error of 47% of the mean difference. The measurements have errors too, and those of different laboratories sometimes differ severalfold. On the 67 that all three have, the median errors are 25% in r²SCAN+rVV10, 26% in PBEsol and 19% in RPBE.", "Against 26 measured adsorption energies of metal atoms, nearly all on metals, r²SCAN+rVV10's median error is 26% (0.53 eV; always guessing the measured median gives 15%), and it binds too strongly in 21. That misses our mark of 10%.", "A harder search from other starts, begun on another potential, was made for 24 random cases of this sort. It changed none of 31 barriers by over 0.03 eV, and 2 more had a value in only one of the searches. Rearranged structures are only met by chance, and it met one over 0.1 eV below the usual search's lowest in 1 of those cases. In one its lowest site was 1.6 eV (20%) higher.", "In 15 random cases on flat metals, two more layers with a finer k-mesh and more vacuum changed barriers by a mean of 0.01 eV (2% of their mean size) and at most 0.03 eV, and adsorption energies by a mean of 0.04 eV (1% or less of their mean size) and at most 0.14 eV. In 1 case the larger cell gave no barrier. In one more the two cells' lowest sites were unlike structures, 2.8 eV apart.", "In 11 random cases on flat metals, a wider cell changed barriers by a mean of 0.01 eV (3% of their mean size) and at most 0.07 eV, and adsorption energies by a mean of 0.04 eV (1% of their mean size) and at most 0.11 eV. In one more the two cells' lowest sites were unlike structures, 1.1 eV apart."], "meanings": "An adsorption energy is from the clean slab and the free atom, and is negative where the atom binds. A barrier for hopping is the highest saddle on the lowest route that was found from the adatom's lowest site to a copy of it, less that site's energy. A structure counts as rearranged, and not as a site, if an atom of the slab has left its place, or if the adatom lies over 2 Å below where it would touch the slab from above (by covalent radii).", "energies_eV": {"barrier for hopping, in the easiest direction": {"RPBE": 0.038, "r²SCAN+rVV10": 0.049}, "adsorption energy": {"RPBE": -1.967, "r²SCAN+rVV10": -2.797}}, "rates_per_second": {"about": "At 25, 100, 250 and 400 °C, for crossing one copy of that saddle from the site that its barrier counts from, by transition-state theory with no tunnelling or recrossing. Every method takes RPBE's prefactors, which treat the adatom alone, on a held slab, as a quantum harmonic oscillator. The prefactors haven't been checked against measurements, and an error of 0.1 eV in a barrier changes a rate 49-fold at 25 °C and 5.6-fold at 400 °C.", "hopping, in the easiest direction": {"prefactor": "1.0e12, 1.0e12, 1.0e12, 1.0e12 (from vibrations of 1.3, 1.3 and 3.7 THz at the site, and 1.8 and 3.7 THz across the saddle)", "RPBE": "2.3e11, 3.1e11, 4.3e11, 5.2e11", "r²SCAN+rVV10": "1.5e11, 2.2e11, 3.4e11, 4.3e11"}}, "routes_in_RPBE": {"barrier for hopping, in the easiest direction": "Routes of this height span the whole plane. On the corrected potential one of them has 2 moves, of 1.4 and 1.4 Å, and advances by (1.2, -2.1) Å."}, "sites_and_saddles_in_RPBE": {"lowest site": {"place": "an fcc hollow (above no atom of the second layer)", "nearest_neighbours_A": "3 Ni at 2.63", "height_over_the_clean_slab's_outermost_atom_A": 2.19, "most_displaced_atom_of_the_slab": "Ni, by 0.02 Å", "adatom's_Bader_charge_e": 0.07, "adatom's_Hirshfeld_moment_muB_along_the_top_layer's": 0.0, "change_in_the_work_function_eV": -0.58, "atoms_around_the_adatom_A": "Ag 0.00 0.00 0.00; Ni -1.25 -0.72 -2.19; Ni 0.00 1.45 -2.19; Ni 1.26 -0.72 -2.19; Ni 0.00 -2.85 -2.17; Ni -2.47 1.43 -2.17; Ni 2.48 1.43 -2.17"}, "saddle of the hop": {"energy_over_the_lowest_site_eV": 0.038, "place": "a bridge", "nearest_neighbours_A": "2 Ni at 2.57, 1 Ni at 3.00, 1 Ni at 3.05", "height_over_the_clean_slab's_outermost_atom_A": 2.19, "most_displaced_atom_of_the_slab": "Ni, by 0.05 Å", "adatom's_Bader_charge_e": 0.07, "adatom's_Hirshfeld_moment_muB_along_the_top_layer's": 0.0, "change_in_the_work_function_eV": -0.58, "adatom's_rough_share_of_the_motion_along_the_path": 0.99, "atoms_around_the_adatom_A": "Ag 0.00 0.00 0.00; Ni -1.27 0.03 -2.23; Ni 1.27 0.03 -2.23; Ni 0.00 -2.09 -2.15; Ni 0.00 2.16 -2.15; Ni -2.48 -2.11 -2.19; Ni 2.49 -2.11 -2.19; Ni -2.48 2.18 -2.19; Ni 2.48 2.18 -2.19"}, "other site 1": {"energy_over_the_lowest_site_eV": 0.009, "place": "an hcp hollow (above an atom of the second layer)", "nearest_neighbours_A": "3 Ni at 2.63", "height_over_the_clean_slab's_outermost_atom_A": 2.2, "most_displaced_atom_of_the_slab": "Ni, by 0.02 Å", "adatom's_Bader_charge_e": 0.07, "adatom's_Hirshfeld_moment_muB_along_the_top_layer's": 0.0, "change_in_the_work_function_eV": -0.58, "atoms_around_the_adatom_A": "Ag 0.00 0.00 0.00; Ni -1.25 0.72 -2.20; Ni 0.00 -1.45 -2.20; Ni 1.25 0.72 -2.20; Ni -2.47 -1.43 -2.18; Ni 0.00 2.86 -2.18; Ni 2.48 -1.43 -2.18"}}, "clean_surface": {"work_function_eV": {"RPBE": 4.92, "r²SCAN+rVV10": 5.04}, "top_layer's_d_band_centre_from_the_Fermi_level_eV": {"RPBE": {"Ni": -1.44}}, "largest_Hirshfeld_moment_of_an_atom_muB": {"RPBE": 0.69, "r²SCAN+rVV10": 0.82}}, "free_atom": {"moment_muB": {"RPBE": 1.0, "r²SCAN+rVV10": 1.0}}, "run_times": ["r²SCAN+rVV10 relaxation of a bulk metal in the DFT code (1 atoms): 9 s on 8 vCPUs (AMD EPYC).", "r²SCAN+rVV10 relaxation of a clean slab (64 atoms): 309 s on 16 vCPUs (AMD EPYC).", "RPBE relaxation of a bulk metal in the DFT code (1 atoms): 8 s on 8 vCPUs (AMD EPYC).", "RPBE relaxation of a clean slab, 2 runs (64 atoms): 27 to 422 s each on 16 vCPUs (AMD EPYC, AMD EPYC 9755).", "search for sites and paths on the learned potential PET-OMat-S v1.0.0 (65 atoms): 111 s on 8 vCPUs (Intel Xeon).", "RPBE single points that steer the search in the DFT code, 4 runs (65 atoms): 13 to 25 s each on one H100.", "search for sites and paths on the learned potential PET-OMat-S v1.0.0, corrected to the DFT points so far, 2 runs (65 atoms): 82 to 174 s each on 8 vCPUs (AMD EPYC, Intel Xeon).", "RPBE points that settle a minimum, and its search for lower states, in the DFT code, 2 runs (65 atoms): 27 to 31 s each on one H100.", "RPBE points that settle a saddle, and its search for lower states, in the DFT code (65 atoms): 26 s on one H100.", "RPBE single point of a clean slab, with the search for lower states, in the DFT code (64 atoms): 263 s on 16 vCPUs (Intel Xeon).", "RPBE states of a free atom in the DFT code (1 atoms): 10 s on 8 vCPUs (AMD EPYC).", "RPBE single points for the adatom's vibrations in the DFT code, 2 runs (65 atoms): 22 to 25 s each on one H100.", "r²SCAN+rVV10 single point of a clean slab, with the search for lower states, in the DFT code (64 atoms): 328 s on 16 vCPUs (AMD EPYC).", "r²SCAN+rVV10 states of a free atom in the DFT code (1 atoms): 31 s on 8 vCPUs (AMD EPYC).", "r²SCAN+rVV10 points that settle a minimum, and its search for lower states, in the DFT code, 2 runs (65 atoms): 33 to 37 s each on one H100.", "r²SCAN+rVV10 points that settle a saddle, and its search for lower states, in the DFT code (65 atoms): 59 s on one H100."]}